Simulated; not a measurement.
{"property": "capture of carriers at a defect's level", "host": "diamond", "formula": "C", "space_group": "Fd-3m", "defect": "Si on a site of C next to an interstitial C", "symbol": "Si_C–C_i", "level": "(+1/0)", "series": ["Capture at the levels of Si_C–C_i in diamond", "Capture at the (+1/0) level of Si_C in diamond, alone and with a neighbouring defect", "Capture at the (+1/0) level of C_i in diamond, alone and with a neighbouring defect"], "method": "Every value is calculated by DFT, and not measured, in our plane-wave PAW DFT code. Each is under its method's name: the screened hybrid HSE06; DD-r²SCAN, which is r²SCAN with a share of 1/ε∞ = 0.173 of unscreened exact exchange; the middle-range hybrid HISS; or plain r²SCAN, whose gap is too narrow. The cell has 216 sites, on r²SCAN's lattice, with a shifted 2×2×2 k-mesh and smooth cutoffs centred on 390 eV (HSE06, DD-r²SCAN, HISS and r²SCAN). Each charge's start came from a search of many sites, shapes and spins in r²SCAN and HSE06, on an earlier build, or from further HSE06 relaxations that bettered it. HSE06 relaxed those starts. To find two states that a downhill path joins, one charge's structure is then given the other charge and relaxed. Each method relaxed both states at those spins, and followed each along the line through the minima, with closed shells kept unpolarised. Lower electronic states were searched for at both minima's structures, and not at the other points. The points take a looser SCF tolerance than the default, which moved a test's energy by under 0.2 meV. Where the carrier leaves its orbital on the defect, the difference of the two curves is extended as a straight line. Levels have Kumagai and Oba's correction (Phys. Rev. B 89, 195205), and count from that method's own band edges. Cross-sections follow Alkauskas, Yan and Van de Walle (Phys. Rev. B 90, 075202), on each method's anharmonic curves. All take HSE06's electron–phonon coupling with the bands within 26 meV of the edge, uncorrected for the cell's charge, and a point charge's Sommerfeld factor at HSE06's harmonic mean mass. That analysis is by our own code. There is no spin–orbit coupling, dispersion term, vibrational entropy or narrowing of the gap by vibrations.", "lab_check": {"result": "This kind missed most of the marks that were set before it was compared with measurements. Only its levels passed. The figures are HSE06's, mostly for Si, Ge and GaN, and no gate oxide or silicon nitride was checked.", "levels": "Passed in HSE06 and DD-r²SCAN, and missed in the other two. 55 of 57 were found, and missed by 0.13 eV on average (10% of the gap), and by up to 0.67. DD-r²SCAN's missed by 0.13, HISS's by 0.18 and r²SCAN's by 0.28. Differences within a host missed by 0.14 eV, which is 90% of their mean size, though those over 0.2 eV had the right sign in 93% of pairs. The only three in oxides (Ga₂O₃ and ZnO) were all about 0.4 eV too shallow (34 to 71% of their depth). HSE06's gaps of GaN and AlN are 8% too narrow, and the other hybrids' 5 to 16% too wide. Oxides' gaps may be further off.", "relaxation_energies": "Missed. 20 were too large by 0.17 eV on average (53% of the measured mean), as an offset and not a factor, and the other hybrids' were larger still. In GaN about 0.07 eV of that comes from how the measured ones are defined. Changes within a host were good to 28%, and those over 0.1 eV had the right sign in 96% of pairs. Ten phonon energies were 37% too low, largely as they leave out the ions beyond the cell.", "light": "Missed. All 16 energies were too low, by 0.45 eV on average (17%; DD-r²SCAN's missed by 12% and HISS's by 11%) and by up to 1.3 in ZnO, though changes over 0.2 eV within a host all had the right sign. Ten widths in GaN were within 11% on average, but their order was unreliable.", "cross_sections": "Missed badly. 30 of 44 got a value. The 16 that release under three times their relaxation energy were off by a median factor of 10, and by up to 10⁵. The other 14 were off by a median factor of about 6,000, and by up to 10¹⁰ or more, nearly all too low, as were all 7 at attractive centres.", "barriers": "Missed. The cross-sections' own had a value for only 11, which missed by 0.02 eV on average, or as much as their size. Of the 16 classical barriers on the curves, 8 were under 0.1 eV, and the rest were 0.12 to 2.3 eV. So a high barrier or a small cross-section here doesn't show that the real capture is slow."}, "known_error": "A random sample, of 69 levels of 25 defects, was repeated in HSE06 in a cell about twice as large, at one k-point. In gaps over 2 eV the levels moved by 0.3% of the gap on average, the relaxation energies by 1.5% of their mean and the barriers by 5% of theirs. In narrower gaps those were 1.3%, 7% and 27%, the last mostly in a few cases. Cross-sections typically moved under twofold, but at worst by over 10⁵ (in Ge). By the later, fuller set of those repeats, about one in nine distances between the minima, and one in seven Huang–Rhys factors, moved by 10% or more. Searching 26 crossings in all coordinates changed their barriers by about 20% of their mean, and lowered 5 by over 0.1 eV. In a small cell, VASP's HSE06 repeated 172 sums of the two relaxation energies to 0.3% of their mean in the wider gaps, and to 0.5% in the narrower. In one more it ended in another electronic state, and was 55% higher. A barrier that rests on an extended curve is rough. Searching 61 defects again, with three times the random moves, found a lower state at 7 of their 183 stable charges (4%).", "definitions": "Q is the mass-weighted distance along the straight line from the higher charge's minimum (x = 0) to the lower's (x = 1). A charge's relaxation energy is its energy at the other's structure above its own minimum. Its phonon energy is from the cell's curvature along Q about that minimum, and its Huang–Rhys factor counts the phonons in its relaxation. A barrier on the curves is the least classical energy at which the two states meet, with the carrier at its band's edge. Tunnelling or a crossing off the line can make a real activation energy far lower, and a repulsive centre's field adds to it. Marcus's is (released − λ)²/4λ, for the mean relaxation energy λ, where the two are within twofold. A capture is inverted if it releases more than the final charge's relaxation energy. Light's energies are vertical ones, between the level and that band's edge. They're given where they lie in the gap and both charges keep the carrier on the defect, and don't show that it glows. A width is at half height, for a Gaussian. It takes one vibration along the line for all those in the cell, and so is narrower than they would give wherever soft and stiff ones both take part. A cross-section is for direct capture by many phonons alone, into one final structure, and is the coefficient over √(3kT/m), with the density-of-states mass. It leaves out capture through excited or hydrogen-like states, other vibrations, Auger capture and light, so a real one can be far larger. The carrier is taken to be in its band, though many oxides trap holes by themselves. A host's atom between the sites, with an empty site beside it, has sometimes just swung aside by about 1 Å, with its bonds whole. A small v is a vacancy.", "notes_with_values_in_HSE06_unless_they_name_another_method": ["Some of these results are doubtful; see the notes after them."], "band_gap_eV": {"HSE06": 5.29, "DD-r²SCAN": 5.59, "HISS": 6.02, "r²SCAN": 4.36}, "level_above_valence_band_eV": {"HSE06": 0.95, "DD-r²SCAN": 0.95, "HISS": 1.14, "r²SCAN": 0.45}, "distance_between_the_minima_u½Å": {"HSE06": 0.36, "DD-r²SCAN": 0.36, "HISS": 0.36, "r²SCAN": 0.35}, "longest_move_of_an_atom_Å": {"HSE06": 0.03, "DD-r²SCAN": 0.03, "HISS": 0.03, "r²SCAN": 0.03}, "states": [{"charge": 1, "net_spin_μB": 1, "structure_in_HSE06": "One Si lies on a 4-fold site of C, with 4 C at 1.74 to 1.78 Å. One C lies 0.66 Å from a 4-fold site of C, with 3 C at 1.30 to 1.40 Å. Those two atoms are 2.61 Å apart. Of the host's other atoms, these have drawn apart: C–C from 1.54 to 2.31 Å and C–C from 1.54 to 2.12 Å.", "relaxation_energy_eV": {"HSE06": 0.12, "DD-r²SCAN": 0.12, "HISS": 0.12, "r²SCAN": 0.12}, "phonon_energy_meV": {"HSE06": 87, "DD-r²SCAN": 88, "HISS": 88, "r²SCAN": 88}, "Huang_Rhys_factor": {"HSE06": 1.4, "DD-r²SCAN": 1.4, "HISS": 1.4, "r²SCAN": 1.3}}, {"charge": 0, "net_spin_μB": 0, "structure_in_HSE06": "One Si lies on a 4-fold site of C, with 4 C at 1.74 to 1.77 Å. One C lies 0.67 Å from a 4-fold site of C, with 3 C at 1.31 to 1.40 Å. Those two atoms are 2.58 Å apart. Of the host's other atoms, these have drawn apart: C–C from 1.54 to 2.32 Å and C–C from 1.54 to 2.14 Å.", "relaxation_energy_eV": {"HSE06": 0.12, "DD-r²SCAN": 0.13, "HISS": 0.13, "r²SCAN": 0.12}, "phonon_energy_meV": {"HSE06": 90, "DD-r²SCAN": 91, "HISS": 91, "r²SCAN": 90}, "Huang_Rhys_factor": {"HSE06": 1.4, "DD-r²SCAN": 1.4, "HISS": 1.4, "r²SCAN": 1.3}}], "electron_capture": {"reaction": "Si_C–C_i(+1) + e⁻ → Si_C–C_i(0)", "centre": "attractive", "energy_released_eV": {"HSE06": 4.35, "DD-r²SCAN": 4.64, "HISS": 4.88, "r²SCAN": 3.9}, "barrier_on_the_curves_eV": {"HSE06": "over 2.5", "DD-r²SCAN": "over 2.5", "HISS": "over 2.5", "r²SCAN": "over 2.5"}, "Marcus's_barrier_eV": {"HSE06": "over 2.5", "DD-r²SCAN": "over 2.5", "HISS": "over 2.5", "r²SCAN": "over 2.5"}, "emitted_light_eV": {"HSE06": 4.22, "DD-r²SCAN": 4.51, "HISS": 4.75, "r²SCAN": 3.78}, "its_width_at_0_K_eV": {"HSE06": 0.25, "DD-r²SCAN": 0.26, "HISS": 0.26, "r²SCAN": 0.25}, "absorbed_light_that_frees_the_carrier_eV": {"HSE06": 4.47, "DD-r²SCAN": 4.76, "HISS": 5.0, "r²SCAN": 4.02}, "doubts_on_the_cross_section": "In HSE06 the capture releases over three times its relaxation energy, where one vibration gives far too little, and other routes usually take over. An attractive centre often captures much faster through its hydrogen-like states.", "direct_multiphonon_cross_section_at_300_K_cm²": {"HSE06": "under 1e-24", "DD-r²SCAN": "under 1e-24", "HISS": "under 1e-24", "r²SCAN": "under 1e-24"}, "in_HSE06": {"coupling_eV_per_u½Å": 0.013, "coupling_taken_at": "Si_C–C_i(0)", "Sommerfeld_factor_at_300_K": 17.0}}, "hole_capture": {"reaction": "Si_C–C_i(0) + h⁺ → Si_C–C_i(+1)", "centre": "neutral", "energy_released_eV": {"HSE06": 0.95, "DD-r²SCAN": 0.95, "HISS": 1.14, "r²SCAN": 0.45}, "barrier_on_the_curves_eV": {"HISS": "over 2.5"}, "Marcus's_barrier_eV": {"HSE06": 1.4, "DD-r²SCAN": 1.35, "HISS": 2.06, "r²SCAN": 0.23}, "emitted_light_eV": {"HSE06": 0.83, "DD-r²SCAN": 0.83, "HISS": 1.02, "r²SCAN": 0.34}, "its_width_at_0_K_eV": {"HSE06": 0.24, "DD-r²SCAN": 0.24, "HISS": 0.24, "r²SCAN": 0.24}, "absorbed_light_that_frees_the_carrier_eV": {"HSE06": 1.07, "DD-r²SCAN": 1.08, "HISS": 1.27, "r²SCAN": 0.58}, "doubts_on_the_cross_section": "In HSE06 the capture releases over three times its relaxation energy, where one vibration gives far too little, and other routes usually take over.", "direct_multiphonon_cross_section_at_300_K_cm²": {"HSE06": 9.5e-22, "DD-r²SCAN": 1.5e-21, "HISS": 1.5e-23, "r²SCAN": 7.2e-18}, "its_range_among_the_hybrids_in_decades": 2.0, "in_HSE06": {"coupling_eV_per_u½Å": 0.011, "coupling_taken_at": "Si_C–C_i(+1)", "Sommerfeld_factor_at_300_K": 1.0, "coefficient_at_300_K_cm³_per_s": 1.4e-14, "cross_section_cm²": {"150 K": 1.1e-21, "450 K": 1.3e-21}, "its_activation_energy_near_300_K_eV": 0.01}}, "agreement_between_methods": {"the_level_lies": {"in the gap's lower half": "HSE06, DD-r²SCAN, HISS and r²SCAN"}, "the_lower_barrier_on_the_curves_is": {"the hole's": "HSE06, DD-r²SCAN and r²SCAN", "neither, within 0.05 eV or both too high": "HISS"}, "the_electron's_capture_is": {"inverted": "HSE06, DD-r²SCAN, HISS and r²SCAN"}, "the_hole's_capture_is": {"inverted": "HSE06, DD-r²SCAN, HISS and r²SCAN"}, "range_of_λ_among_the_hybrids_as_percent_of_its_mean": 3}, "atoms_in_HSE06": {"orbital_that_takes_the_carrier": "By Löwdin's projections at x = 0.5 and one k-point, which can make like atoms differ, it has 63% on C1 (mostly p), and 2% on the half of the atoms that is furthest from the defect.", "bonds_and_near_distances_that_change_most_Å_from_+1_to_0": ["C9–C3 1.538 → 1.509", "C8–C3 1.538 → 1.509", "C4–Si1 1.783 → 1.765", "C1–C3 1.361 → 1.378", "C11–C4 1.485 → 1.471", "C10–C4 1.486 → 1.471"], "columns": "atom | place at x = 0, in Å from the defect's middle | move to x = 1, in Å | moments at x = 0 and 1, in μB", "nearest_atoms": ["C1 | 0.89 0.89 0.33 | -0.01 -0.01 0.01 | 0.05 -0.42", "Si1 | -0.89 -0.89 -0.33 | 0.02 0.02 0.01 | 0.06 0.05", "C2 | 0.70 0.70 -0.94 | 0.01 0.01 0.00 | 0.43 0.37", "C4 | 0.00 0.00 0.93 | -0.01 -0.01 0.01 | 0.08 0.03", "C5 | 0.06 -1.95 -1.33 | 0.00 0.00 0.00 | 0.01 0.01", "C6 | -1.95 0.06 -1.33 | 0.00 0.00 0.00 | 0.01 0.01", "C7 | -1.92 -1.92 0.66 | 0.00 0.00 0.00 | 0.02 0.01", "C8 | 2.67 0.81 1.56 | 0.00 0.03 0.00 | 0.00 -0.03", "C9 | 0.81 2.67 1.56 | 0.03 0.00 0.00 | 0.00 -0.03", "C10 | -1.00 0.87 1.60 | 0.00 -0.02 0.00 | 0.01 -0.02", "C11 | 0.87 -1.00 1.60 | -0.01 0.00 0.00 | 0.01 -0.02"]}, "curves_in_HSE06": {"columns": "x | Q in u½Å | the cell's energy in eV above its own minimum, of Si_C–C_i(+1) | of Si_C–C_i(0). Brackets mark a point that the curve leaves out, as one charge's electrons are changing their state there or before it, and a dash one that wasn't obtained.", "points": ["-4.77 | -1.73 | 2.595 | 3.942", "-3.48 | -1.26 | 1.396 | 2.412", "-2.26 | -0.82 | 0.596 | 1.298", "-1.08 | -0.39 | 0.138 | 0.536", "0.00 | 0.00 | 0.000 | 0.125", "0.50 | 0.18 | 0.030 | 0.031", "1.00 | 0.36 | 0.119 | 0.000", "2.06 | 0.75 | 0.509 | 0.143", "3.16 | 1.15 | 1.216 | 0.604", "4.28 | 1.55 | 2.245 | 1.404", "5.44 | 1.97 | 3.661 | 2.605"]}, "host_crystal": {"primitive_cell_Å": ["0.0000 1.7799 -1.7799", "-1.7799 -1.7799 0.0000", "0.0000 1.7799 1.7799"], "supercell_matrix": [[-3, 0, 3], [-3, 0, -3], [-3, -6, -3]], "nearest_image_Å": 10.7, "means_over_directions_in_r²SCAN": {"optical_permittivity": 5.78, "static_permittivity": 5.78}, "masses_of_one_band_and_valley_in_HSE06": {"electron": {"density_of_states": 0.48, "harmonic_mean": 0.37}, "hole": {"density_of_states": 0.61, "harmonic_mean": 0.33}}}, "notes_on_the_results": {"notes_with_values_in_HSE06_unless_they_name_another_method": ["Si_C–C_i(0) has opposed moments, and may be a broken-symmetry stand-in for its true spin state."]}, "run_times": ["HSE06 relaxation and search for lower electronic states in our DFT code, 3 runs (217 atoms): 30 to 39 s each on one H100.", "HSE06 in our DFT code: both charges' relaxations, the points of both curves, and the searches for lower electronic states (217 atoms): 193 s on one H100.", "HSE06 relaxation of the perfect supercell, and band edges in the primitive cell, in our DFT code (216 atoms): 9 s on one H200.", "HSE06 electron–phonon couplings with the band edges in our DFT code (217 atoms): 117 s on one H100.", "DD-r²SCAN in our DFT code: both charges' relaxations, the points of both curves, and the searches for lower electronic states (217 atoms): 232 s on one H100.", "DD-r²SCAN relaxation of the perfect supercell, and band edges in the primitive cell, in our DFT code (216 atoms): 15 s on one H200.", "HISS in our DFT code: both charges' relaxations, the points of both curves, and the searches for lower electronic states (217 atoms): 251 s on one H100.", "HISS relaxation of the perfect supercell, and band edges in the primitive cell, in our DFT code (216 atoms): 27 s on one H200.", "r²SCAN in our DFT code: both charges' relaxations, the points of both curves, and the searches for lower electronic states (217 atoms): 1,791 s on 32 vCPUs (Intel Xeon 6975P-C).", "r²SCAN relaxation of the perfect supercell, and band edges in the primitive cell, in our DFT code (216 atoms): 27 s on 32 vCPUs (Intel Xeon)."]}